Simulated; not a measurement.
{"formula": "SrFeGe3", "space_group": "I4mm", "property": "magnetic moments under pressure", "method": {"name": "r²SCAN, from cells of slightly less and more volume with the shape and atoms relaxed, at 0 K", "program": "dft", "known_error": "In our tests of r²SCAN on three strongly magnetic metals, the net moment's fall with pressure was within 12% of the measured one in two of them, but three times too small in YFe₂, and in 29 crystals whose d ln m/d ln V was 1 or more, another meta-GGA found no magnetic order in half, and typically differed by a factor of two in the rest."}, "notes": ["The remaining notes are on the crystal's structure and ground state.", "r²SCAN puts the magnetic metals Cr, Fe and Co too low in energy beside many of their compounds, so one that has been made can seem unstable, most of all where that element is among its competing phases.", "r²SCAN can give a metal moments that are too large, or that the real one lacks, and can choose the wrong order."], "values": {"log_moment_slope_with_log_volume": 1.41, "hydrostatic_bulk_modulus_GPa": 69.2}, "structure": {"cell": {"a": 4.454, "c": 10.042}, "sites": [["Sr", "2a", 0, 0, 0], ["Fe", "2a", 0, 0, 0.3461], ["Ge", "2a", 0, 0, 0.5846], ["Ge", "4b", 0, 0.5, 0.2454]], "relaxed_in": "r²SCAN", "starting_structure": "a calculated one from the Alexandria database"}, "ground_state": {"method": "r²SCAN", "program": "dft", "energy_above_hull_meV_per_atom": 142, "magnetic_order": "antiferromagnetic"}, "notes_on_the_results": {"notes": ["With 2% less and more volume (steps of 0.02 in ln V), and the shape and atoms relaxed, in the same magnetic order, the pressure changes by +1.44 and −1.32 GPa, which is a bulk modulus of 69.2 GPa. Each 1% of volume changes a by 0.35% and c by 0.29%.", "The integral of the spin density's size, which is 0.56 μB per atom, changes by −2.88% when squeezed and by +2.76% when stretched, so d ln m/d ln V is 1.41.", "The remaining notes are on the crystal's structure and ground state.", "Against the structure on which the magnetic orders were first compared, the lowest one's relaxation shifts atoms by up to 0.07 Å."]}, "run_times": {"this_property": ["r²SCAN relaxation in a fixed cell, 5 runs (10 atoms, 432 k-points, spin-polarised): from 11 s (1 step) to 30 s (4 steps) on 16 vCPUs (AMD EPYC), summing to 1.8 min."]}}